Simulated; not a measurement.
{"formula": "CoRhIr6", "space_group": "P4/mmm", "property": "magnetic ground state among collinear orders", "method": {"name": "r²SCAN", "program": "dft", "known_error": "On metals of V to Ni other than oxides and halides in our tests, it told rightly whether a magnet has a net moment or is an antiferromagnet in 82 of 96, made strong magnets' net moments 14% too large on average, and gave moments to 13 of 22 that have no magnetic order. Its competing phases and elements may have used any of our builds. Put on one zero, their energies agreed within 0.13 meV per atom in nine of ten, but about one magnetic run in fifty ended in another state."}, "notes": ["The moments are spins alone, and a site's is that within a sphere whose radius is about 0.4 of its atom's shortest bond.", "A label such as Ir3 counts that element's sites, in the structure's order.", "The values with spin–orbit coupling rest on a further run, with no atom moved and the spins started along c. All the others leave it out.", "r²SCAN puts the magnetic metals Cr, Fe and Co too low in energy beside many of their compounds, so one that has been made can seem unstable, most of all where that element is among its competing phases.", "Plain r²SCAN's moments in the antiferromagnetic metals that we tested were about right where the measured ones are large, but 1 to 2 μB too high where those are about 2 μB or less. Plain r²SCAN also gives moments, small or large, to many metals that have no magnetic order."], "caution": "Some of these results are doubtful; see the notes after them.", "values": {"magnetic_order": "antiferromagnetic", "kind_of_order_is_decided_in_this_method": true, "net_moment_μB_per_formula_unit": 0.0, "site_moments_μB": {"Co": [2.04, -2.04], "Ir3": [0.06, -0.06, 0.0]}, "with_spin_orbit": {"sizes_of_spin_moments_μB": {"Co": 1.97}}, "without_it_on_the_same_k_points": {"sizes_of_spin_moments_μB": {"Co": 2.01}}, "list_of_orders": [{"order": "the ground state's order (spins opposed in half of the Co–Co pairs at 3.82 Å and none at 7.59 Å)", "energy_meV_per_magnetic_atom": -66}, {"order": "spins opposed in half of the Co–Co pairs at 3.82 Å and all at 7.59 Å", "energy_meV_per_magnetic_atom": -25}, {"order": "parallel spins", "energy_meV_per_magnetic_atom": 0}, {"order": "spins opposed in all of the Co–Co pairs at 3.82 Å and none at 7.59 Å", "energy_meV_per_magnetic_atom": 9.0}]}, "structure": {"cell": {"a": 3.812, "c": 7.602}, "sites": [["Co", "1a", 0, 0, 0], ["Rh", "1b", 0, 0, 0.5], ["Ir", "1c", 0.5, 0.5, 0], ["Ir", "1d", 0.5, 0.5, 0.5], ["Ir", "4i", 0, 0.5, 0.2476]], "relaxed_in": "r²SCAN", "starting_structure": "a calculated one from the Alexandria database"}, "ground_state": {"method": "r²SCAN", "program": "dft", "energy_above_hull_meV_per_atom": 27}, "notes_on_the_results": {"notes": ["By their coarse meshes of k-points, the list's energies can be several meV off.", "Spins are opposed in half of the Co–Co pairs at 3.81 Å and in all at 5.39 Å. The spins form alternating (100) layers, 3.8 Å apart.", "This is the lowest state found from seven collinear starts. The list's distances and energies, per Co, are from rougher runs with fewer k-points, on the structure relaxed from parallel spins. With the two compared states relaxed and with the full k-points, this state lies 59 meV per Co below parallel spins. The list leaves out further states, from +42 up."]}}